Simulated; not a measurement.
{"formula": "Ca2IrCu", "space_group": "Amm2", "property": "optical response and colour of a metal", "method": {"name": "r²SCAN", "program": "dft", "known_error": "In our tests on 21 metals, its reflectance near 633 nm missed the measured one by 4 percentage points in the median, but by 19 to 28 in copper, TiN and AuAl₂, and in an earlier test by 38 in VN."}, "notes": ["The spectrum is that of independent particles, without local fields or spin–orbit coupling. The free electrons' damping isn't calculated, but taken as 0.1 eV. The transitions between bands are smeared by 0.1 eV, and their lifetimes, which would smooth peaks and dips, are left out.", "A reflectance is a flat surface's at normal incidence, and the colour is that of its mirror reflection in daylight. They and ε are means over polarisations. The film is free-standing and has that mean ε, and the sunlight is AM1.5G. The sphere is far smaller than the wavelength, and a value for a range is a mean over photon energy. The dip is the lowest clear local minimum from 390 to 750 nm, and its place is only rough.", "r²SCAN puts the filled d bands of Cu too high, so any transitions from them begin too low, in a true metal by some tenths of an eV.", "The lowest plasmon is taken as the first energy at which ε₁ rises through zero with an ε₂ under 2, or under 5 if that zero is sharp. The strongest peak of energy loss can lie far higher."], "structure": {"cell": {"a": 4.237, "b": 4.185, "c": 10.281}, "sites": [["Ca", "2a", 0, 0, 0], ["Ca", "2b", 0.5, 0, 0.2842], ["Ir", "2a", 0, 0, 0.7], ["Cu", "2b", 0.5, 0, 0.5862]], "relaxed_in": "r²SCAN", "starting_structure": "a calculated one from the Alexandria database"}, "values": {"unscreened_plasma_energy_of_free_electrons_eV": 2.18, "least_unscreened_plasma_energy_over_polarisations_eV": 1.81, "polarisation_of_plasmon_and_onset": "along a", "lowest_plasmon_eV": 6.63, "interband_onset_eV": null, "reflectance_percent": {"450 nm": 44, "550 nm": 50, "633 nm": 53, "650 nm": 52}, "permittivity_at_633_nm": {"ε1": -2.4, "ε2": 17}, "dip_in_reflectance": {"wavelength_nm": 430, "reflectance_percent": 43}, "interband_ε2": {"0.5 eV": 64, "0.75 eV": 38, "1 eV": 28, "1.25 eV": 19, "1.5 eV": 17, "2 eV": 16, "3 eV": 10, "5 eV": 4.3}, "plasmonic_quality_−ε1/ε2_at_633_nm": 0.14, "colour_CIELAB": {"L*": 76, "a*": 1, "b*": 7, "C*": 7}, "sunlight_absorbed_by_an_opaque_piece_percent": 49, "daylight_through_a_10_nm_film_percent": 34, "width_of_hyperbolic_range_eV": 0.0, "absorption_of_a_small_sphere_in_water_um2_per_um3": {"400 to 700 nm": 19, "700 to 1350 nm": 6.8}, "mean_interband_ε2_from_800_to_2500_nm": 30}, "ground_state": {"method": "r²SCAN", "program": "dft", "energy_above_hull_meV_per_atom": 74, "magnetic_order": "none"}, "notes_on_the_results": {"notes": ["The free electrons' plasma energy is 2.18 eV (2.5 along a, 1.8 along b and 2.2 along c). The plasmon is given for light polarised along a, where the crystal conducts best. That polarisation's ε₁ first rises through zero at 0.19 eV, but with an ε₂ of 114 that is too damped to count as a plasmon. The lowest zero that is sharp, or has little loss, is the plasmon at 6.63 eV. By axis, the lowest plasmons are: 6.63 eV (a zero at 0.19 eV is too damped) along a, none under 8 eV (a zero at 0.24 eV is too damped) along b and none under 8 eV (a zero at 0.26 eV is too damped) along c.", "Up to 8 eV, the mean ε₂ of the transitions between bands has a local peak of 67 at 0.4 eV. For light polarised along a, the ε₂ of the transitions between bands is already over 1 at 0.3 eV, the lowest energy that is looked at, so no onset is given. A clear window, in which it stays under 1 just above the plasmon, is looked for only where the plasmon lies under 5 eV.", "At 633 nm, by axis, ε is −13 + 21i along a, 0.86 + 21i along b and 5.2 + 10i along c. Depending on the polarisation, it reflects 69% along a, 54% along b and 36% along c, a contrast of 32 points by the unrounded values.", "The absorption of a small sphere of it in water has no strong, clear peak between 0.5 and 5 eV, but rises to 120 μm² per μm³ by 5 eV. The sphere's plasmon needs ε₁ near −3.5 and a small ε₂.", "From 1.58 eV to 4.00 eV, ε₁ is negative for one polarisation and positive for another, and that is the widest of several such stretches. But to count as hyperbolic it has to be larger in size than ε₂ in both, and no such range is 0.05 eV wide. Within that stretch it comes nearest at 1.96 eV, where ε is −13 + 21i along a, 0.78 + 21i along b and 5.2 + 10i along c."]}, "run_times": {"this_property": ["r²SCAN single point with independent-particle optics (4 atoms, 756 k-points, 378-point k-mesh for the optics, 71 bands, k·p interpolation between the k-points): 64 s on 4 vCPUs (Intel Xeon)."]}}